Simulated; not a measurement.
{"formula": "SrAgAlGe2", "space_group": "I-4m2", "property": "plasma frequency and Fermi velocity", "method": {"name": "r²SCAN", "program": "The DFT code and BoltzTraP2 26.3.1", "known_error": "In our tests on 28 metals, its plasma frequencies missed the measured ones by 13% in the median and were mostly too high, most of all in the magnets Fe and FeSn, at 1.7 and 2.6 times the measured."}, "notes": ["BoltzTraP2 interpolated the bands from 1183 irreducible k-points. The sums over the Fermi surface are at 300 K, without spin–orbit coupling. The plasma frequency is Drude's, unscreened. All electrons are taken to have one mean free path λ, which isn't calculated. Correlations that make electrons heavier are left out."], "values": {"plasma_frequency_eV": 3.56, "rms_fermi_velocity_1e5_m_per_s": 5.26, "resistivity_times_mean_free_path_1e-16_ohm_m2": 22.7, "lowest_plasma_frequency_eV": 3.43, "highest_plasma_frequency_eV": 3.63, "resistivity_times_mean_free_path_along_best_axis_1e-16_ohm_m2": 21.7, "resistivity_times_mean_free_path_along_worst_axis_1e-16_ohm_m2": 23.3}, "structure": {"cell": {"a": 4.392, "c": 11.072}, "sites": [["Sr", "2a", 0, 0, 0], ["Ag", "2c", 0, 0.5, 0.25], ["Al", "2d", 0, 0.5, 0.75], ["Ge", "4e", 0, 0, 0.3841]], "relaxed_in": "r²SCAN", "starting_structure": "a calculated one from the Alexandria database"}, "ground_state": {"method": "r²SCAN", "program": "dft", "energy_above_hull_meV_per_atom": 67, "magnetic_order": "none"}, "notes_on_the_results": {"notes": ["The plasma frequency is 3.63 eV in the ab plane and 3.43 along c, with a root mean square of 3.56. On their own k-mesh, these sums have 0.38 states per eV and atom at the Fermi level.", "The resistivity times λ is 23.3 × 10⁻¹⁶ Ω m² in the ab plane and 21.7 along c, with a harmonic mean of 22.7."]}, "run_times": {"this_property": ["r²SCAN single point with band energies, 5 runs (5 atoms, 400 k-points): from 13 s (bands at 89 k-points) to 31 s (bands at 320 k-points) on 4 vCPUs (AMD EPYC), summing to 1.9 min.", "r²SCAN single point with band energies, 2 runs (5 atoms, 400 k-points): 12 s (bands at 444 k-points) and 15 s (bands at 1,183 k-points) on 16 vCPUs (AMD EPYC).", "BoltzTraP2, band interpolation and Boltzmann transport, 4 runs (5 atoms, 4 bands): from 6 s (89 irreducible k-points) to 13 s (1,183 irreducible k-points) on 4 vCPUs (Intel Xeon), summing to 38 s.", "Together these used 17 vCPU-minutes."]}}